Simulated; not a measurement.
{"material": "amorphous SiO₂/largely crystalline HfO₂ with an oxide layer of 50% Ga and 50% Zr", "family": "dipole layers between amorphous silica and largely crystalline hafnia", "design": {"dopant": "Zr", "codopant": "Ga", "share": 50}, "added_cations_1e14_per_cm2": {"Ga": 3.63, "Zr": 3.63}, "method": "Learned potentials made this structure. NEP89 quenched the two films, and PET-MAD relaxed them, and then, with every mass set to 25 u, melted the middle of the stack at 5000 K, held it at 3200 K for 4.5 ps, cooled it to 1400 K in 9 ps and then to 100 K, and relaxed it. r²SCAN at 500 eV (PAW, Γ point, dipole correction) then relaxed it for up to 12 steps, towards 0.12 eV/Å. Atoms tagged 0 stayed where the potentials put them, and those tagged 2 moved as one body. The undoped stacks' and crystalline oxides' values were calculated beforehand in the DFT code, with the same PAW files. A threshold shift is the vacuum step of a blank, which is the same stack with a layer of HfO₂, less this stack's.", "check_against_measurements": "This method missed its check: for six elements, differences between mean shifts were 0.32 V off, where 0.25 was allowed and predicting no change gives 0.44. That supports a large change's direction, and not its size. The other quantities are unchecked. No measured shift was compared for Ga. No measured shift was compared for Zr.", "limits": "There is no silicon channel, gate metal or fixed charge, and the layer was put at the interface by hand. The potentials have no explicit long-range electrostatics. PET-MAD's energies favour large dipoles more than r²SCAN's do, so it probably exaggerates differences between layers. The slab's free faces can set its gap. The melt's height is fixed by an assumed volume for each oxide, which the added thickness mostly repeats.", "note": "This is one small glass. Its step scatters from glass to glass by 0.6 to 1.2 V, depending on the layer, so only the mean of many is a prediction. A state's shares are as the DFT code divides it among the atoms, and another division would give other shares.", "zero_of_the_shifts": "The blank only adds HfO₂ to HfO₂, which should shift nothing, yet its vacuum step lies 0.26 ± 0.05 V from that of the stack with no layer, for an unknown cause. So the zero of these shifts is unsure by about that much, and those from the blank were mostly more negative than the measured ones.", "threshold_shift_of_all_cells_V": {"mean": 0.006, "standard_error": 0.062, "cells": 125, "mean_from_the_stack_with_no_layer": 0.278}, "r2SCAN": {"vacuum_step_hafnia_less_silica_eV": -0.976, "slab_gap_eV": 3.524, "highest_filled_state_shares": {"O": 0.95, "Si": 0.0, "Hf": 0.05, "Ga": 0.0, "Zr": 0.0}, "lowest_empty_state_shares": {"O": 0.49, "Si": 0.01, "Hf": 0.09, "Ga": 0.29, "Zr": 0.12}, "threshold_shift_V": -0.301, "largest_force_left_eV_per_angstrom": 0.118, "dopants": {"Ga": {"effective_coordination_number": 3.97, "oxygen_bond_angstrom": 1.867, "share_of_its_oxygens_on_Si": 0.15, "share_of_its_oxygens_on_Hf": 0.54}, "Zr": {"effective_coordination_number": 4.97, "oxygen_bond_angstrom": 2.068, "share_of_its_oxygens_on_Si": 0.31, "share_of_its_oxygens_on_Hf": 0.38}}, "Si_O_Si_bridges": 44, "oxygens_on_one_Si": 8, "O_O_bonds": 0}, "structure_from_the_learned_potentials": {"cell_angstrom": [10.5, 10.5, 29.0], "elements": "O O O O O O Si O Si Si Si O O O O O Si Si Si O O O O O O Si Si Si O O O Si O O O O Si O O O O Si O O O O Si Si O O Si Si O O Si O O O O O Si Si Si Si O O O Si O O O Si O O Hf O O Hf Hf Hf O O O Hf O O O O Hf O O O Hf O O Hf O O O O Hf O Hf O O Hf O O O O O O Hf Hf Hf O Hf Hf O O O Hf Hf O Hf O O O Hf O Hf O O O O O O O O Hf Hf O O Hf O O O Ga Ga O O Ga O Zr Zr O O O O O O O O Zr Zr Ga", "tags": "0100011001001011101011011001110111101000011011110111000011000001101010102222111211211221221221212221112212222111221111111222111212112121212222111111111111111111111111", "positions_angstrom": [[2.609, 7.785, 8.27], [2.312, 4.445, 14.982], [5.663, 5.964, 8.487], [4.306, 8.141, 6.322], [8.296, 1.01, 6.159], [10.369, 6.474, 15.421], [10.15, 0.025, 14.976], [8.242, 5.737, 7.482], [5.286, 4.387, 8.421], [10.274, 5.065, 11.652], [10.488, 8.053, 6.436], [6.395, 3.799, 7.412], [3.647, 2.382, 11.732], [2.153, 3.563, 5.702], [5.126, 3.708, 9.877], [1.396, 9.956, 9.218], [3.817, 3.715, 10.868], [8.825, 5.439, 5.996], [1.292, 8.347, 9.01], [3.838, 4.085, 7.759], [5.058, 0.61, 10.596], [3.476, 7.167, 11.335], [0.274, 1.742, 5.992], [6.226, 6.648, 11.746], [9.144, 9.211, 14.999], [6.728, 1.001, 6.489], [0.624, 3.317, 6.236], [2.323, 9.716, 13.665], [7.836, 6.878, 9.7], [9.744, 10.404, 10.676], [6.477, 1.127, 8.117], [5.892, 0.114, 9.293], [1.047, 5.984, 12.273], [7.223, 9.92, 9.932], [4.206, 4.846, 11.972], [6.797, 8.0, 7.506], [0.988, 3.541, 9.392], [1.538, 8.068, 5.918], [9.853, 0.628, 8.186], [2.889, 5.972, 6.247], [6.051, 10.086, 6.065], [1.904, 7.312, 11.779], [0.783, 1.994, 9.852], [4.785, 4.361, 5.342], [3.251, 10.458, 12.55], [2.45, 3.98, 10.009], [4.418, 0.996, 12.068], [0.201, 0.516, 9.532], [9.567, 6.902, 5.698], [10.456, 4.563, 10.137], [8.282, 9.898, 11.176], [7.78, 6.928, 11.291], [9.976, 4.324, 5.666], [4.895, 9.647, 8.387], [7.15, 6.618, 8.299], [6.222, 2.207, 5.505], [1.844, 8.297, 13.032], [1.075, 7.722, 10.469], [7.487, 4.775, 5.233], [0.604, 3.731, 7.79], [3.409, 4.463, 6.225], [5.507, 8.925, 7.068], [6.265, 3.812, 5.791], [4.667, 6.396, 12.148], [7.861, 0.263, 12.442], [0.049, 7.833, 8.088], [4.632, 4.206, 17.871], [2.859, 7.511, 6.687], [8.844, 5.834, 11.85], [9.984, 9.557, 6.087], [9.072, 1.253, 14.825], [9.77, 0.587, 6.58], [8.863, 3.611, 21.753], [1.87, 8.862, 21.76], [7.113, 10.275, 22.238], [3.613, 1.216, 23.767], [0.12, 10.037, 20.083], [3.492, 0.747, 18.44], [2.006, 3.533, 19.711], [5.365, 2.363, 23.341], [9.17, 4.811, 17.71], [7.038, 2.21, 20.049], [3.618, 8.907, 23.718], [0.095, 0.536, 18.252], [4.801, 9.569, 17.772], [1.866, 6.14, 21.95], [7.116, 6.466, 23.762], [5.331, 4.374, 14.889], [7.114, 5.025, 22.237], [1.865, 3.612, 21.756], [8.578, 4.366, 14.753], [5.368, 3.609, 21.754], [3.614, 10.275, 22.242], [3.719, 10.01, 20.092], [8.864, 8.86, 21.756], [7.382, 5.941, 18.212], [0.116, 6.466, 23.765], [5.363, 0.888, 21.953], [7.115, 1.217, 23.763], [6.759, 4.893, 19.801], [0.197, 5.95, 18.416], [9.034, 1.943, 18.059], [8.864, 2.363, 23.338], [3.616, 3.658, 23.712], [6.198, 9.375, 15.077], [1.867, 7.611, 23.342], [1.865, 0.89, 21.952], [0.114, 1.218, 23.765], [3.617, 6.464, 23.763], [3.815, 6.634, 16.25], [3.682, 7.455, 19.824], [0.101, 7.457, 19.874], [0.115, 10.276, 22.241], [3.615, 5.025, 22.236], [8.912, 8.594, 19.649], [9.086, 7.338, 17.851], [5.431, 3.34, 19.691], [3.649, 6.043, 18.266], [3.623, 2.21, 19.837], [6.951, 4.18, 16.925], [3.206, 9.418, 15.011], [5.366, 7.612, 23.338], [1.865, 2.362, 23.34], [0.114, 8.908, 23.716], [5.4, 8.51, 19.585], [0.374, 0.207, 16.383], [0.395, 4.777, 20.034], [8.865, 0.887, 21.95], [1.908, 8.537, 19.669], [5.363, 8.86, 21.754], [5.257, 2.941, 16.417], [7.258, 7.472, 19.713], [5.366, 6.137, 21.948], [8.776, 9.97, 18.198], [7.112, 8.908, 23.713], [3.396, 2.061, 16.528], [7.115, 3.659, 23.714], [1.918, 4.611, 17.876], [0.112, 3.659, 23.712], [0.115, 5.027, 22.238], [8.866, 7.612, 23.341], [8.866, 6.139, 21.951], [0.244, 3.26, 15.908], [7.311, 0.948, 18.67], [1.5, 2.039, 18.398], [5.471, 1.679, 18.115], [6.892, 1.838, 15.888], [9.02, 7.617, 15.906], [3.803, 5.487, 14.819], [6.967, 9.981, 20.027], [1.94, 9.94, 18.236], [7.0, 5.167, 15.212], [8.33, 8.366, 11.739], [4.685, 8.539, 15.981], [8.718, 3.04, 16.369], [3.581, 4.808, 20.077], [4.497, 6.768, 13.715], [0.905, 10.487, 13.923], [7.315, 6.786, 15.967], [5.472, 1.166, 13.289], [10.354, 3.91, 12.753], [1.88, 7.12, 18.136], [5.498, 6.992, 18.074], [0.234, 4.776, 14.51], [7.116, 0.436, 14.26], [1.971, 3.239, 16.555]]}, "structure_after_r2SCAN": {"cell_angstrom": [10.5, 10.5, 29.0], "elements": "O O O O O O Si O Si Si Si O O O O O Si Si Si O O O O O O Si Si Si O O O Si O O O O Si O O O O Si O O O O Si Si O O Si Si O O Si O O O O O Si Si Si Si O O O Si O O O Si O O Hf O O Hf Hf Hf O O O Hf O O O O Hf O O O Hf O O Hf O O O O Hf O Hf O O Hf O O O O O O Hf Hf Hf O Hf Hf O O O Hf Hf O Hf O O O Hf O Hf O O O O O O O O Hf Hf O O Hf O O O Ga Ga O O Ga O Zr Zr O O O O O O O O Zr Zr Ga", "tags": "0100011001001011101011011001110111101000011011110111000011000001101010102222111211211221221221212221112212222111221111111222111212112121212222111111111111111111111111", "positions_angstrom": [[2.609, 7.785, 8.27], [2.255, 4.443, 14.872], [5.663, 5.964, 8.487], [4.306, 8.141, 6.322], [8.296, 1.01, 6.159], [10.306, 6.474, 15.358], [10.112, 0.008, 14.866], [8.242, 5.737, 7.482], [5.286, 4.387, 8.421], [10.244, 5.059, 11.604], [10.488, 8.053, 6.436], [6.395, 3.799, 7.412], [3.651, 2.378, 11.727], [2.153, 3.563, 5.702], [5.121, 3.701, 9.872], [1.396, 9.961, 9.204], [3.808, 3.706, 10.857], [8.825, 5.439, 5.996], [1.291, 8.353, 9.004], [3.838, 4.085, 7.759], [5.073, 0.602, 10.599], [3.451, 7.162, 11.291], [0.274, 1.742, 5.992], [6.209, 6.651, 11.703], [9.066, 9.216, 14.872], [6.728, 1.001, 6.489], [0.624, 3.317, 6.236], [2.303, 9.705, 13.617], [7.844, 6.892, 9.689], [9.741, 10.385, 10.666], [6.477, 1.127, 8.117], [5.896, 0.109, 9.29], [1.021, 5.97, 12.239], [7.227, 9.898, 9.898], [4.182, 4.856, 11.943], [6.797, 8.0, 7.506], [0.978, 3.534, 9.386], [1.538, 8.068, 5.918], [9.853, 0.628, 8.186], [2.889, 5.972, 6.247], [6.051, 10.086, 6.065], [1.884, 7.299, 11.754], [0.765, 1.993, 9.858], [4.785, 4.361, 5.342], [3.229, 10.438, 12.494], [2.439, 3.966, 10.003], [4.408, 0.983, 12.062], [0.196, 0.513, 9.532], [9.567, 6.902, 5.698], [10.438, 4.575, 10.089], [8.268, 9.898, 11.153], [7.765, 6.939, 11.276], [9.976, 4.324, 5.666], [4.895, 9.647, 8.387], [7.15, 6.618, 8.299], [6.222, 2.207, 5.505], [1.839, 8.265, 13.019], [1.053, 7.729, 10.458], [7.487, 4.775, 5.233], [0.604, 3.731, 7.79], [3.409, 4.463, 6.225], [5.507, 8.925, 7.068], [6.265, 3.812, 5.791], [4.649, 6.405, 12.103], [7.816, 0.293, 12.383], [0.049, 7.833, 8.088], [4.575, 4.181, 17.726], [2.859, 7.511, 6.687], [8.829, 5.845, 11.828], [9.984, 9.557, 6.087], [9.053, 1.247, 14.735], [9.77, 0.587, 6.58], [8.801, 3.585, 21.616], [1.808, 8.836, 21.623], [7.051, 10.249, 22.101], [3.551, 1.19, 23.63], [0.059, 10.004, 19.95], [3.423, 0.726, 18.324], [1.942, 3.512, 19.58], [5.303, 2.336, 23.204], [9.095, 4.787, 17.604], [6.986, 2.194, 19.871], [3.557, 8.881, 23.581], [0.038, 0.504, 18.13], [4.773, 9.567, 17.66], [1.804, 6.114, 21.813], [7.054, 6.44, 23.626], [5.273, 4.339, 14.766], [7.053, 4.999, 22.1], [1.804, 3.586, 21.619], [8.535, 4.336, 14.653], [5.306, 3.583, 21.617], [3.552, 10.248, 22.105], [3.659, 9.986, 19.964], [8.803, 8.834, 21.62], [7.298, 5.931, 18.086], [0.055, 6.44, 23.628], [5.302, 0.862, 21.816], [7.054, 1.191, 23.626], [6.668, 4.879, 19.66], [0.132, 5.933, 18.283], [8.995, 1.914, 17.948], [8.802, 2.337, 23.201], [3.554, 3.631, 23.575], [6.169, 9.312, 14.975], [1.805, 7.585, 23.206], [1.804, 0.863, 21.815], [0.053, 1.191, 23.628], [3.555, 6.438, 23.626], [3.734, 6.613, 16.143], [3.634, 7.434, 19.695], [0.027, 7.43, 19.735], [0.053, 10.25, 22.104], [3.554, 4.999, 22.1], [8.843, 8.577, 19.518], [9.001, 7.32, 17.725], [5.364, 3.306, 19.554], [3.595, 6.018, 18.154], [3.553, 2.193, 19.717], [6.885, 4.154, 16.791], [3.183, 9.425, 14.962], [5.304, 7.586, 23.202], [1.803, 2.336, 23.204], [0.052, 8.882, 23.579], [5.344, 8.499, 19.462], [0.341, 0.134, 16.275], [0.338, 4.76, 19.894], [8.803, 0.86, 21.813], [1.845, 8.502, 19.542], [5.302, 8.834, 21.617], [5.201, 2.894, 16.288], [7.193, 7.446, 19.592], [5.304, 6.111, 21.811], [8.719, 9.94, 18.054], [7.051, 8.882, 23.576], [3.33, 2.051, 16.392], [7.053, 3.633, 23.578], [1.866, 4.587, 17.748], [0.05, 3.633, 23.575], [0.053, 5.001, 22.101], [8.804, 7.586, 23.204], [8.804, 6.113, 21.814], [0.193, 3.265, 15.818], [7.241, 0.927, 18.494], [1.434, 2.006, 18.284], [5.377, 1.662, 17.998], [6.871, 1.758, 15.886], [8.937, 7.614, 15.788], [3.758, 5.468, 14.723], [6.91, 9.973, 19.882], [1.889, 9.902, 18.121], [6.946, 5.128, 15.087], [8.299, 8.374, 11.741], [4.664, 8.49, 15.898], [8.68, 3.041, 16.291], [3.515, 4.786, 19.94], [4.489, 6.781, 13.666], [0.872, 10.47, 13.819], [7.245, 6.756, 15.825], [5.437, 1.147, 13.302], [10.313, 3.884, 12.676], [1.825, 7.088, 18.024], [5.442, 6.996, 17.919], [0.184, 4.787, 14.422], [7.113, 0.39, 14.228], [1.926, 3.231, 16.424]]}, "run_times": ["melt and quench of 2 cells with the learned potential PET-MAD, 64 runs (166 atoms): 2,154 to 4,766 s each on 4 vCPUs (AMD EPYC, Intel Xeon).", "r²SCAN relaxation, 128 runs (166 atoms): 99 to 749 s each on 16 vCPUs (AMD EPYC, Intel Xeon).", "HSE06 single point, 4 runs (166 atoms): 464 to 892 s each on 16 vCPUs (AMD EPYC, Intel Xeon)."]}